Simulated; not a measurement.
{"formula": "ZnAs2", "space_group": "P2_1/c", "property": "phonon spectrum", "method": {"name": "harmonic phonons by finite displacements in r²SCAN", "program": "The DFT code for the forces and phonopy 4.13 for the interpolation, with our own scripts for the force constants and sums", "known_error": "In our tests of r²SCAN on insulators without moments, the highest optical frequency at Γ, without any longitudinal shift, was typically 1.3% from the measured one (91 crystals) and the entropy at 298 K 1.2% (62), with nine in ten within about 6 and 4%, but one soft polar mode was 30% too low."}, "notes": ["The force constants are from frozen waves at 8 distinct wavevectors, on a superlattice that is at least 15 Å across.", "The LO–TO splitting is from Born charges and ε∞ found by perturbation theory with r²SCAN.", "The sums over the modes are given whether or not the crystal survives to each temperature, and leave out anharmonicity and thermal expansion.", "An instability between the calculated wavevectors could be missed, as could a weak one to a uniform strain.", "The Debye temperature is that of a Debye spectrum with the same mean frequency, and can lie far from the usual one, which rests on the sound waves.", "The dispersion's lines are in the reciprocal axes of the conventional cell, and run from Γ up to the wave that doubles the primitive cell. A point with * is interpolated, which is least sure for the lowest branches, and can make a real mode imaginary. At ζ = 0 the longitudinal modes have their shift for that direction.", "Wavevectors q are in the reciprocal axes of the conventional cell."], "values": {"has_imaginary_modes": false, "highest_frequency_cm-1": 275, "optical_frequencies_at_gamma_cm-1": [54, 58, 64, 64, 67, 71, 72, 74, 74, 75, 78, 80, 81, 87, 87, 92, 95, 96, 97, 99, 100, 107, 133, 141, 147, 155, 160, 165, 167, 173, 176, 177, 184, 193, 196, 197, 198, 207, 213, 214, 217, 217, 220, 220, 222, 224, 230, 241, 242, 243, 244, 246, 249, 250, 252, 253, 254, 256, 256, 256, 260, 264, 265, 266, 267, 267, 268, 270, 271], "frequencies_at_zone_boundary_cm-1": {"q = (1/2, 0, 0)": [40, 43, 45, 52, 58, 58, 58, 59, 69, 70, 71, 74, 76, 79, 79, 84, 87, 87, 92, 94, 95, 99, 99, 100, 103, 106, 141, 156, 161, 163, 167, 168, 176, 177, 185, 185, 187, 197, 198, 200, 207, 213, 214, 215, 216, 219, 220, 221, 224, 236, 240, 243, 243, 244, 246, 247, 252, 252, 252, 253, 256, 256, 259, 259, 263, 265, 267, 267, 268, 268, 270, 271], "q = (0, 1/2, 0)": [42, 42, 52, 52, 64, 64, 70, 70, 77, 77, 78, 78, 79, 79, 84, 84, 86, 86, 89, 89, 99, 99, 106, 106, 116, 116, 157, 157, 161, 161, 164, 164, 168, 168, 169, 169, 190, 190, 195, 195, 205, 205, 214, 214, 215, 215, 227, 227, 233, 233, 240, 240, 243, 243, 248, 248, 252, 252, 253, 253, 254, 254, 261, 261, 262, 262, 265, 265, 268, 268, 268, 268], "q = (0, 0, 1/2)": [44, 44, 54, 54, 65, 65, 69, 69, 78, 78, 80, 80, 91, 91, 93, 93, 94, 94, 95, 95, 97, 97, 102, 102, 109, 109, 140, 140, 153, 153, 156, 156, 167, 167, 175, 175, 186, 186, 190, 190, 215, 215, 215, 215, 218, 218, 224, 224, 227, 227, 241, 241, 244, 244, 248, 248, 250, 250, 252, 252, 254, 254, 255, 255, 262, 262, 264, 264, 272, 272, 275, 275], "q = (1/2, 1/2, 0)": [45, 45, 47, 47, 64, 64, 69, 69, 71, 71, 78, 78, 80, 80, 82, 82, 90, 90, 98, 98, 103, 103, 110, 110, 113, 113, 143, 143, 161, 161, 165, 165, 168, 168, 183, 183, 188, 188, 195, 195, 206, 206, 213, 213, 216, 216, 228, 228, 233, 233, 239, 239, 242, 242, 248, 248, 251, 251, 253, 253, 255, 255, 261, 261, 262, 262, 265, 265, 268, 268, 268, 268], "q = (1/2, 0, 1/2)": [49, 49, 50, 50, 60, 60, 63, 63, 69, 69, 86, 86, 90, 90, 92, 92, 94, 94, 99, 99, 103, 103, 107, 107, 116, 116, 130, 130, 155, 155, 163, 163, 165, 165, 176, 176, 180, 180, 191, 191, 214, 214, 216, 216, 219, 219, 222, 222, 230, 230, 242, 242, 245, 245, 247, 247, 248, 248, 251, 251, 255, 255, 256, 256, 263, 263, 263, 263, 273, 273, 274, 274], "q = (0, 1/2, 1/2)": [63, 63, 63, 63, 69, 69, 71, 71, 74, 74, 76, 76, 91, 91, 96, 96, 100, 100, 101, 101, 103, 103, 105, 105, 125, 125, 130, 130, 151, 151, 154, 154, 166, 166, 168, 168, 183, 183, 186, 186, 211, 211, 216, 216, 219, 219, 220, 220, 234, 234, 236, 236, 246, 246, 247, 247, 248, 248, 252, 252, 255, 255, 256, 256, 261, 261, 262, 262, 272, 272, 273, 273], "q = (1/2, 1/2, 1/2)": [63, 63, 64, 64, 68, 68, 70, 70, 79, 79, 80, 80, 87, 87, 90, 90, 97, 97, 100, 100, 107, 107, 109, 109, 128, 128, 133, 133, 144, 144, 146, 146, 171, 171, 176, 176, 179, 179, 184, 184, 211, 211, 216, 216, 218, 218, 221, 221, 235, 235, 236, 236, 246, 246, 247, 247, 249, 249, 252, 252, 255, 255, 255, 255, 262, 262, 262, 262, 272, 272, 273, 273]}, "dispersion_cm-1": {"(ζ, 0, 0)": {"ζ = 0": [0, 0, 0, 54, 58, 64, 64, 67, 71, 72, 74, 75, 75, 78, 80, 81, 87, 88, 92, 95, 96, 97, 99, 100, 107, 133, 141, 147, 155, 160, 165, 170, 173, 176, 177, 184, 195, 196, 197, 198, 208, 213, 214, 217, 217, 220, 220, 222, 224, 233, 241, 242, 243, 244, 246, 249, 250, 252, 253, 254, 256, 256, 257, 260, 264, 266, 266, 267, 267, 268, 270, 271], "ζ = 1/4*": [24, 25, 40, 56, 58, 60, 62, 63, 66, 68, 69, 71, 73, 75, 82, 85, 90, 93, 93, 95, 95, 97, 98, 102, 107, 116, 138, 153, 160, 163, 169, 171, 173, 175, 178, 185, 193, 196, 198, 199, 207, 212, 215, 216, 217, 219, 220, 222, 224, 235, 241, 243, 243, 244, 246, 248, 251, 252, 253, 254, 256, 256, 258, 259, 263, 265, 266, 267, 267, 268, 270, 271], "ζ = 1/2": [40, 43, 45, 52, 58, 58, 58, 59, 69, 70, 71, 74, 76, 79, 79, 84, 87, 87, 92, 94, 95, 99, 99, 100, 103, 106, 141, 156, 161, 163, 167, 168, 176, 177, 185, 185, 187, 197, 198, 200, 207, 213, 214, 215, 216, 219, 220, 221, 224, 236, 240, 243, 243, 244, 246, 247, 252, 252, 252, 253, 256, 256, 259, 259, 263, 265, 267, 267, 268, 268, 270, 271]}, "(0, ζ, 0)": {"ζ = 0": [0, 0, 0, 54, 58, 64, 64, 67, 71, 72, 74, 75, 75, 78, 80, 81, 87, 87, 92, 95, 96, 97, 99, 100, 107, 133, 142, 147, 155, 160, 165, 167, 176, 177, 180, 184, 193, 196, 197, 198, 207, 213, 215, 217, 217, 220, 220, 222, 224, 230, 241, 242, 243, 244, 247, 249, 250, 252, 254, 254, 256, 257, 257, 260, 264, 265, 266, 267, 267, 268, 270, 271], "ζ = 1/4*": [23, 29, 46, 55, 61, 63, 67, 70, 72, 74, 74, 76, 78, 80, 80, 82, 85, 87, 91, 91, 97, 101, 101, 104, 107, 134, 142, 149, 156, 160, 164, 170, 173, 173, 175, 180, 190, 194, 195, 197, 208, 210, 211, 215, 216, 217, 225, 225, 226, 234, 239, 242, 243, 245, 247, 250, 250, 251, 253, 254, 255, 255, 259, 261, 262, 264, 265, 266, 268, 268, 269, 270], "ζ = 1/2": [42, 42, 52, 52, 64, 64, 70, 70, 77, 77, 78, 78, 79, 79, 84, 84, 86, 86, 89, 89, 99, 99, 106, 106, 116, 116, 157, 157, 161, 161, 164, 164, 168, 168, 169, 169, 190, 190, 195, 195, 205, 205, 214, 214, 215, 215, 227, 227, 233, 233, 240, 240, 243, 243, 248, 248, 252, 252, 253, 253, 254, 254, 261, 261, 262, 262, 265, 265, 268, 268, 268, 268]}, "(0, 0, ζ)": {"ζ = 0": [0, 0, 0, 54, 58, 64, 64, 67, 71, 72, 74, 75, 75, 78, 80, 81, 87, 87, 92, 95, 96, 97, 99, 100, 107, 133, 141, 147, 155, 160, 165, 167, 173, 177, 179, 184, 193, 196, 197, 198, 208, 213, 214, 217, 217, 220, 220, 223, 224, 230, 241, 242, 243, 244, 246, 250, 251, 252, 253, 254, 256, 256, 257, 260, 264, 265, 266, 267, 267, 269, 270, 271], "ζ = 1/4*": [23, 27, 49, 59, 61, 64, 68, 70, 71, 75, 75, 76, 79, 82, 85, 87, 91, 92, 93, 95, 95, 98, 99, 103, 110, 126, 132, 148, 157, 157, 158, 165, 170, 170, 175, 185, 190, 190, 191, 194, 209, 212, 216, 218, 219, 219, 220, 223, 225, 229, 240, 242, 246, 246, 246, 249, 250, 252, 252, 253, 255, 255, 255, 258, 262, 263, 264, 266, 270, 271, 272, 273], "ζ = 1/2": [44, 44, 54, 54, 65, 65, 69, 69, 78, 78, 80, 80, 91, 91, 93, 93, 94, 94, 95, 95, 97, 97, 102, 102, 109, 109, 140, 140, 153, 153, 156, 156, 167, 167, 175, 175, 186, 186, 190, 190, 215, 215, 215, 215, 218, 218, 224, 224, 227, 227, 241, 241, 244, 244, 248, 248, 250, 250, 252, 252, 254, 254, 255, 255, 262, 262, 264, 264, 272, 272, 275, 275]}}, "density_of_states": {"bin_width_cm-1": 20, "percent_of_modes": [0, 1, 4, 12, 13, 6, 2, 5, 7, 6, 8, 7, 18, 11]}, "mean_frequency_cm-1": 171, "mean_frequency_by_element_cm-1": {"Zn": 151, "As": 181}, "debye_temperature_of_the_mean_frequency_K": 328, "widest_gap_cm-1": 0, "zero_point_energy_meV_per_atom": 31.8, "vibrational_free_energy_meV_per_atom": {"50 K": 31, "100 K": 27, "200 K": 8, "298 K": -22, "600 K": -157, "1000 K": -394}, "vibrational_entropy_J_per_K_mol_atoms": {"50 K": 3.9, "100 K": 11.6, "200 K": 24.7, "298 K": 33.7, "600 K": 50.5, "1000 K": 63.2}, "isochoric_heat_capacity_J_per_K_mol_atoms": {"50 K": 7.2, "100 K": 15.4, "200 K": 21.6, "298 K": 23.4, "600 K": 24.5, "1000 K": 24.8}, "isochoric_specific_heat_at_298_K_J_per_g_K": 0.326, "mean_on_site_force_constant_N_per_m": {"Zn": 104, "As": 171}, "rms_displacement_along_one_axis_at_298_K_Å": {"Zn": 0.104, "As": 0.091}, "rms_displacement_along_one_axis_at_0_K_Å": {"Zn": 0.047, "As": 0.041}, "rms_displacement_by_axis_at_298_K_Å": {"Zn": {"a": 0.104, "b": 0.105, "c": 0.103}, "As": {"a": 0.09, "b": 0.091, "c": 0.091}}}, "measured": ["Measured: Debye temperature 234 K (monoclinic)."], "structure": {"cell": {"a": 9.274, "b": 7.69, "c": 8.015, "beta": 102.48}, "sites": [["Zn", "4e", 0.0817, 0.2493, 0.3946], ["Zn", "4e", 0.3888, 0.6002, 0.2232], ["As", "4e", 0.067, 0.7442, 0.8924], ["As", "4e", 0.2377, 0.5127, 0.4329], ["As", "4e", 0.2434, 0.5082, 0.9364], ["As", "4e", 0.3852, 0.5759, 0.7194]], "relaxed_in": "r²SCAN", "starting_structure": "a measured one from the Crystallography Open Database"}, "ground_state": {"method": "r²SCAN", "program": "dft", "energy_above_hull_meV_per_atom": 0, "magnetic_order": "none"}, "notes_on_the_results": {"notes": ["The optical frequencies at Γ are without the shift of the longitudinal modes, which takes none above the highest.", "The zone's boundary is listed only where a wave doubles the cell. The softest mode there has 66% of its kinetic energy on As and 34% on Zn, and moves the atoms mostly along c.", "The spectrum has no gap wider than 6 cm⁻¹.", "The remaining notes are on the crystal's structure and ground state.", "At its size, the gap in r²SCAN is typically 20 to 40% too narrow, by our tests, and can be under half the real one."]}, "run_times": {"this_property": ["r²SCAN single point, 163 runs: from 44 s (24 atoms, 128 k-points) to 4.1 min (48 atoms, 64 k-points) on 16 vCPUs (AMD EPYC), summing to 6.4 h.", "r²SCAN DFPT permittivity and Born charges with their ground state (24 atoms, 72 k-points, further k-points of its own for the field's response): 11 min on 16 vCPUs (AMD EPYC).", "phonopy, phonon spectrum and thermal properties from given force constants (24 atoms): 5 s on 4 vCPUs (AMD EPYC).", "phonopy, phonon density of states from given force constants (24 atoms): 2 s on 4 vCPUs (AMD EPYC).", "phonopy, phonon dispersion from given force constants (24 atoms): 2 s on 4 vCPUs (AMD EPYC).", "Together these used 105 vCPU-hours."]}}